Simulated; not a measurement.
{"formula": "Y2Rh6SiB", "space_group": "Fm-3m", "property": "relaxed structure and formation energy", "method": {"name": "r²SCAN", "program": "dft", "known_error": "On alloys and other crystals with few anions or none in our tests, it missed measured formation enthalpies by 0.05 eV per atom and volumes by 1.5% on average. Its competing phases and elements may have used any of our builds. Put on one zero, their energies agreed within 0.13 meV per atom in nine of ten, but about one magnetic run in fifty ended in another state."}, "notes": ["A learned potential took the relaxation's first steps, and DFT finished it. No distortion of lower symmetry was looked for, except any that an order of spins or orbitals brings, so the crystal may be unstable against one.", "The hull is built from a list of measured and predicted phases of these elements, in the same method. Most of those were relaxed by a learned potential and then loosely by DFT, which in a few left the potential's cell as it was.", "In our tests the cohesive energies of 22 transition metals missed by 0.4 eV per atom on average, and a compound carries its elements' errors in proportion.", "The states at the Fermi level are averaged over about 0.1 eV.", "Our list of phases has no other structure of this formula, so none was compared."], "caution": "Some of these results are doubtful; see the notes after them.", "values": {"formation_energy_eV_per_atom": -0.788, "energy_above_hull_meV_per_atom": 98, "cohesive_energy_eV_per_atom": 5.96, "band_gap_eV": 0.0, "states_at_fermi_level_per_eV_per_atom": 0.72, "unenhanced_sommerfeld_coefficient_mJ_per_K2_per_mol_of_atoms": 1.69, "density_g_per_cm3": 8.71, "volume_Å3_per_atom": 15.9, "magnetic_order": "none", "list_of_orders": [{"order": "parallel spins", "energy_meV_per_magnetic_atom": -0.3}, {"order": "no moments", "energy_meV_per_magnetic_atom": 0}], "dimensions_of_bonding": 3, "is_polar": false, "nearest_neighbours_Å": {"Rh–B": 2.05, "Rh–Si": 2.25, "Y–Rh": 3.04}, "neighbours": {"Y": "12 Rh at 3.04 Å [cuboctahedron]", "Rh": "1 B at 2.05 Å, 1 Si at 2.25 Å (B–Rh–Si 180°), 4 Rh at 2.90 Å and 4 Y at 3.04 Å", "Si": "6 Rh at 2.25 Å [octahedron]", "B": "6 Rh at 2.05 Å [BRh₆ octahedron]"}, "shortest_distances_of_other_pairs_Å": {"Y–Si": 3.72}, "lowest_mixture_of_other_formulas": [{"formula": "Y2Rh6B", "space_group": "Fm-3m", "share_of_atoms": 0.45, "formation_energy_eV_per_atom": -0.753, "structure_is_from": "OQMD"}, {"formula": "YRh3Si2", "space_group": "Imma", "share_of_atoms": 0.3, "formation_energy_eV_per_atom": -1.132, "structure_is_from": "the Materials Project"}, {"formula": "YRh3B", "space_group": "Pm-3m", "share_of_atoms": 0.25, "formation_energy_eV_per_atom": -0.828, "structure_is_from": "the Materials Project"}], "energy_above_that_mixture_meV_per_atom": 98}, "structure": {"cell": {"a": 8.599}, "sites": [["Y", "8c", 0.25, 0.25, 0.25], ["Rh", "24e", 0.2615, 0, 0], ["Si", "4a", 0, 0, 0], ["B", "4b", 0.5, 0.5, 0.5]], "relaxed_in": "r²SCAN", "before_relaxation": {"source": "a calculated one from the Alexandria database", "space_group": "Fm-3m", "cell": {"a": 8.674}, "sites": [["Y", "8c", 0.25, 0.25, 0.25], ["Rh", "24e", 0.2616, 0, 0], ["Si", "4a", 0, 0, 0], ["B", "4b", 0.5, 0.5, 0.5]]}}, "notes_on_the_results": {"notes": ["The formation energy is relative to hcp Y (ferromagnetic in r²SCAN, unlike the real metal; the moments lower that metal by about 40 meV per Y atom), fcc Rh, diamond Si and α-rhombohedral B.", "This is the lowest state found from eight collinear starts. The list's distances and energies, per Rh, are from rougher runs with fewer k-points, on the structure relaxed from parallel spins. With the two compared states relaxed and with the full k-points, the lowest of them loses its moments."]}, "run_times": {"relaxation_and_ground_state": ["The learned potential PET-MAD, first guess at the structure, which DFT may not use (10 atoms): 26 s on 4 vCPUs (AMD EPYC).", "r²SCAN single point, 12 runs: from 11 s (10 atoms, 6×6×6 k-mesh, light settings) to 46 s (10 atoms, 8×8×8 k-mesh, spin-polarised) on 4 vCPUs (Intel Xeon), summing to 5.3 min.", "r²SCAN single point (20 atoms, 108 k-points, spin-polarised, light settings): 8 s on 16 vCPUs (AMD EPYC).", "r²SCAN relaxation (10 atoms, 6×6×6 k-mesh, 4 steps): 19 s on 4 vCPUs (Intel Xeon).", "r²SCAN single point with band energies (10 atoms, 7×7×7 k-mesh, bands at 68 k-points): 28 s on 4 vCPUs (Intel Xeon).", "Together these used 28 vCPU-minutes."]}}